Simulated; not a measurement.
{"formula": "BaAgPuO5", "space_group": "C2/c", "property": "refractive index and optical absorption", "method": {"name": "r²SCAN by independent particles, moved to HSE06's gap, without excitons, local fields, phonons or spin–orbit coupling", "program": "dft", "known_error": "We have no test on magnets, and in our tests on 54 other crystals with direct gaps over 1.2 eV, it missed the refractive index measured below the gap by 3% on average."}, "notes": ["In a magnet one shift for all transitions is crude, and those within an ion's own shell, which colour many such crystals, are missing. With Pu, spin–orbit coupling could lower the edge by anything from almost nothing to about 1.2 eV, and no value from this spectrum is corrected for that. If p, d or f levels of Pu form a band edge, spin–orbit coupling mixes them, which can brighten a weak or forbidden transition, though not one that parity forbids, and can shrink the spread between polarisations. r²SCAN misplaces the f levels of Pu, so the transitions from or to them are unreliable.", "Spin–orbit coupling, which is left out, splits a partly filled f shell, and may change the gap and this spectrum markedly.", "The onsets share the error of HSE06's gap. We have no test on such magnets, and in our tests on four magnetic dioxides of actinides HSE06 missed the measured gap by 0.3 eV on average.", "Coordinates of k are in the reciprocal axes of the conventional cell.", "The remaining notes are on the crystal's structure and ground state.", "A partly filled 5f shell has several states in r²SCAN, and a calculation can end in one that is up to 0.1 eV per atom above the lowest, with another gap and another ranking of the magnetic orders.", "r²SCAN puts the filled 5f levels of plutonium too high and the empty ones too low, so the real gap may be much wider than r²SCAN's, as it was by 1.5 to 2 eV in our tests of three dioxides.", "With spin–orbit coupling a gap in r²SCAN is usually too narrow, so it needn't be nearer the real one than the gap without.", "r²SCAN can choose the wrong magnetic order, or give one to a crystal that really has none."], "caution": "The crystal's structure or ground state is in some doubt; see the notes after the results.", "values": {"refractive_index_at_long_wavelengths": 2.28, "electronic_permittivity": 5.2, "refractive_index_at_589_nm": 2.63, "refractive_index_at_589_nm_by_polarisation": {"at 22° from a": 2.39, "at 48° from c": 2.72, "along b": 2.76}, "birefringence_at_long_wavelengths": 0.114, "birefringence_at_589_nm": 0.369, "abbe_number": null, "onset_of_direct_absorption_at_1_per_μm_eV": 2.27, "onset_above_band_gap_eV": 0.05, "onset_of_direct_absorption_at_10_per_μm_eV": 2.39, "direct_absorption_at_589_nm_per_μm": 0, "efficiency_of_an_ideal_solar_cell_0.5_μm_thick_by_direct_absorption_percent": 16.5}, "structure": {"cell": {"a": 7.786, "b": 9.864, "c": 8.132, "beta": 115.94}, "sites": [["Ag", "4e", 0, 0.0139, 0.25], ["Ba", "4e", 0, 0.4283, 0.25], ["Pu", "4c", 0.25, 0.25, 0], ["O", "4e", 0, 0.7065, 0.25], ["O", "8f", 0.0957, 0.1986, 0.1129], ["O", "8f", 0.2189, 0.445, 0.0613]], "relaxed_in": "r²SCAN", "starting_structure": "a calculated one from the Alexandria database"}, "ground_state": {"method": "r²SCAN", "program": "dft", "energy_above_hull_meV_per_atom": 63, "magnetic_order": "antiferromagnetic"}, "notes_on_the_results": {"notes": ["Every transition is moved up by 1.02 eV, which makes the least direct gap 2.27 eV, as in HSE06. The band gap in HSE06 is 2.23 eV, and without phonons nothing is absorbed between the two.", "The transition across r²SCAN's least direct gap, at a point near k = (0.27, 0.22, −0.17), is weak: its Kane energy 2|p|²/m is 0.03 eV, as a mean over polarisations. No transition at that point up to 3.0 eV higher has a mean Kane energy of 1 eV.", "Some polarisation reaches 1 per μm at 2.27 eV, and at 2.40 eV all of them do, a spread of 0.13 eV. The first polarisation lies along b and the last at 19° from a, 90° apart.", "Up to 9 eV, the mean ε₂, smoothed by 0.1 eV, has peaks of 4.3 at 3.2 eV, 3.0 at 4.3 eV, 4.2 at 6.5 eV and 3.8 at 7.1 eV.", "The mean index rises by 0.1430 from 656 to 486 nm, for an Abbe number of 11.4, which doesn't count, since the crystal absorbs at or near those wavelengths.", "Sunlight (AM1.5G) offers 10.2 mA/cm² above the band gap of 2.23 eV, of which a film 500 nm thick on a mirror, with no reflection at its front, absorbs 9.3. With only the radiative loss of a perfect absorber with that gap, a film's efficiency would be 16.5%.", "The remaining notes are on the crystal's structure and ground state.", "The ground state's moments on plutonium are the spins alone, without the orbital moments that spin–orbit coupling brings. The real moments on plutonium, and their order, may be quite different, or they may vanish."]}, "run_times": {"this_property": ["HSE06 single point with band energies, 2 runs (16 atoms, 30 k-points, spin-polarised): 11 min (bands at 10 k-points) and 22 min (bands at 8 k-points) on 16 vCPUs (Intel Xeon).", "PBEsol+U single point, 2 runs (16 atoms, 12 k-points, spin-polarised): 41 to 47 s each on 4 vCPUs (Intel Xeon).", "PBEsol+U search for the lowest filling of the orbitals (16 atoms, 12 k-points, spin-polarised, light settings): 35 s on 4 vCPUs (Intel Xeon).", "r²SCAN single point with independent-particle optics, 2 runs (16 atoms, 144 k-points, spin-polarised): 2.2 min (1 k-point for the optics, 56 empty bands) and 28 min (91 empty bands, k·p interpolation between the k-points) on 16 vCPUs (Intel Xeon).", "Together these used 17 vCPU-hours."]}}